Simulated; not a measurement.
{"series": "the step the O vacancy + H₂ → 2 H on its cations, at the O vacancy of bixbyite In₂O₃ in a stack of amorphous Al₂O₃ on bixbyite In₂O₃(001), by its depth at interface 1, bixbyite In₂O₃(001) under amorphous Al₂O₃", "what_changes": "its depth, and with it the local bonds and strain, which differ from site to site", "about": "These values are gathered from the members' own records, and the series may have further members that aren't given here. A pair of members is compared in the methods that have both. The methods disagree on it if two put it in opposite orders, each by more than any stated margin, and it's otherwise too close to tell if one is within that margin. Signs are counted likewise. A percentage is null where the mean size is within the margin. Agreement between methods doesn't show that they're right.", "quantities": [{"quantity": "the barrier from the start, in eV", "methods_and_checks": ["Plane-wave PAW DFT, with waves that fade out about a cutoff of 510 eV and end at 561, the one k-point (¼, ¼, ¼) and 0.01 eV of Gaussian smearing. A learned potential proposed each route, and r²SCAN and HSE06 each relaxed its ends and its elastic band, unless a member's note says otherwise. The other hybrids are single points on HSE06's path, and the other functionals on r²SCAN's. Each member has its own lowest route, so the partner atoms can differ, as well as what the series changes. A route has a start and an end. Each is this route's own local minimum, with the reactants or the products side by side, and their lowest form can lie well under it. A site alone was relaxed once from the clean stack's structure, with no search for lower forms. Against 10 measured activation energies of H₂'s reaction with dangling bonds and of the H's loss, with zero-point terms, HSE06 was 0.35 eV off on average (16% of their size). That missed our marks, but beat predicting no change between like cases. The others' mean misses were: HISS 0.36 eV (17%), r²SCAN 0.39 eV (18%). At the Si and Ge of a channel, its barriers counted from H₂ in the gas were on average 0.33 eV too low (21%), and its energies to free an H atom 0.48 eV too high (18%). Some of the measured barriers count from H₂ dissolved in the oxide, which could move that first error by 0.1 eV (6%) either way. Those are all in Si, SiGe, SiC or SiO₂, and no other material's, passivant's or step's energy was checked. On amorphous Al₂O₃ on bixbyite In₂O₃(001): The disorder of so small a cell leaves a built-in field of about 0.5 V/nm in the film, in HSE06, which shifts its levels with depth."], "members": [{"member": "at a depth of 0.0 Å (O172, which was bonded to two In and one Al)", "HSE06": 0.89, "HISS": 0.93, "r²SCAN": 0.82, "r²SCAN+rVV10": 0.84, "RPBE": 0.91}, {"member": "at a depth of 2.4 Å (O100, which was bonded to four In)", "note": "In r²SCAN another route's end, with the products placed otherwise, lies 0.05 eV under this one's, so the barrier from there is that much higher.", "HSE06": 0.43, "HISS": 0.4, "r²SCAN": 0.4, "r²SCAN+rVV10": 0.4, "RPBE": 0.49}], "agreement": {"margin": 0.05, "all methods": {"on_each_member's_sign": {"agree": 2, "disagree": 0}, "on_each_pair's_order": {"agree": 1, "disagree": 0}}, "HISS against HSE06": {"on_each_member's_sign": {"agree": 2, "disagree": 0}, "on_each_pair's_order": {"agree": 1, "disagree": 0}, "mean_difference": 0.005, "mean_absolute_difference_as_percent_of_the_mean_size": 5.3, "mean_absolute_difference_in_changes_between_members_as_percent_of_their_mean_size": 15.2}, "r²SCAN against HSE06": {"on_each_member's_sign": {"agree": 2, "disagree": 0}, "on_each_pair's_order": {"agree": 1, "disagree": 0}, "mean_difference": -0.05, "mean_absolute_difference_as_percent_of_the_mean_size": 7.6, "mean_absolute_difference_in_changes_between_members_as_percent_of_their_mean_size": 8.7}, "r²SCAN+rVV10 against HSE06": {"on_each_member's_sign": {"agree": 2, "disagree": 0}, "on_each_pair's_order": {"agree": 1, "disagree": 0}, "mean_difference": -0.04, "mean_absolute_difference_as_percent_of_the_mean_size": 6.1, "mean_absolute_difference_in_changes_between_members_as_percent_of_their_mean_size": 4.3}, "RPBE against HSE06": {"on_each_member's_sign": {"agree": 2, "disagree": 0}, "on_each_pair's_order": {"agree": 1, "disagree": 0}, "mean_difference": 0.04, "mean_absolute_difference_as_percent_of_the_mean_size": 6.1, "mean_absolute_difference_in_changes_between_members_as_percent_of_their_mean_size": 8.7}}}, {"quantity": "the reverse barrier, in eV", "methods_and_checks": ["Plane-wave PAW DFT, with waves that fade out about a cutoff of 510 eV and end at 561, the one k-point (¼, ¼, ¼) and 0.01 eV of Gaussian smearing. A learned potential proposed each route, and r²SCAN and HSE06 each relaxed its ends and its elastic band, unless a member's note says otherwise. The other hybrids are single points on HSE06's path, and the other functionals on r²SCAN's. Each member has its own lowest route, so the partner atoms can differ, as well as what the series changes. A route has a start and an end. Each is this route's own local minimum, with the reactants or the products side by side, and their lowest form can lie well under it. A site alone was relaxed once from the clean stack's structure, with no search for lower forms. Against 10 measured activation energies of H₂'s reaction with dangling bonds and of the H's loss, with zero-point terms, HSE06 was 0.35 eV off on average (16% of their size). That missed our marks, but beat predicting no change between like cases. The others' mean misses were: HISS 0.36 eV (17%), r²SCAN 0.39 eV (18%). At the Si and Ge of a channel, its barriers counted from H₂ in the gas were on average 0.33 eV too low (21%), and its energies to free an H atom 0.48 eV too high (18%). Some of the measured barriers count from H₂ dissolved in the oxide, which could move that first error by 0.1 eV (6%) either way. Those are all in Si, SiGe, SiC or SiO₂, and no other material's, passivant's or step's energy was checked. On amorphous Al₂O₃ on bixbyite In₂O₃(001): The disorder of so small a cell leaves a built-in field of about 0.5 V/nm in the film, in HSE06, which shifts its levels with depth."], "members": [{"member": "at a depth of 0.0 Å (O172, which was bonded to two In and one Al)", "HSE06": 0.99, "HISS": 1.17, "r²SCAN": 0.95, "r²SCAN+rVV10": 0.95, "RPBE": 0.76}, {"member": "at a depth of 2.4 Å (O100, which was bonded to four In)", "note": "In r²SCAN another route's end, with the products placed otherwise, lies 0.05 eV under this one's, so the barrier from there is that much higher.", "HSE06": 1.35, "HISS": 1.55, "r²SCAN": 1.31, "r²SCAN+rVV10": 1.3, "RPBE": 1.19}, {"member": "at a depth of 4.7 Å (O83, which was bonded to four In)", "note": "In HSE06 and r²SCAN the program warned that an end may lie above its minimum, which would make the barrier from it too low. In HSE06 the path dips at least 0.13 eV under its start on that side of the top, so the barrier from that dip is higher.", "HSE06": 1.4, "HISS": 1.63, "r²SCAN": 1.34, "r²SCAN+rVV10": 1.32, "RPBE": 1.15}, {"member": "at a depth of 7.3 Å (O53, which was bonded to four In)", "note": "In HSE06 and r²SCAN the program warned that an end may lie above its minimum, which would make the barrier from it too low. In HSE06 and r²SCAN an atom over 5 Å away moves by over 0.4 Å between the ends, so the energies may include a change in the stack itself. In HSE06 the path dips at least 0.09 eV under its start on that side of the top, so the barrier from that dip is higher.", "HSE06": 1.43, "HISS": 1.7, "r²SCAN": 1.36, "r²SCAN+rVV10": 1.34, "RPBE": 1.14}], "agreement": {"margin": 0.05, "all methods": {"on_each_member's_sign": {"agree": 4, "disagree": 0}, "on_each_pair's_order": {"agree": 3, "disagree": 0, "too_close_to_tell": 3}}, "HISS against HSE06": {"on_each_member's_sign": {"agree": 4, "disagree": 0}, "on_each_pair's_order": {"agree": 4, "disagree": 0, "too_close_to_tell": 2}, "mean_difference": 0.22, "mean_absolute_difference_as_percent_of_the_mean_size": 17.0, "mean_absolute_difference_in_changes_between_members_as_percent_of_their_mean_size": 21.9}, "r²SCAN against HSE06": {"on_each_member's_sign": {"agree": 4, "disagree": 0}, "on_each_pair's_order": {"agree": 3, "disagree": 0, "too_close_to_tell": 3}, "mean_difference": -0.0525, "mean_absolute_difference_as_percent_of_the_mean_size": 4.1, "mean_absolute_difference_in_changes_between_members_as_percent_of_their_mean_size": 8.0}, "r²SCAN+rVV10 against HSE06": {"on_each_member's_sign": {"agree": 4, "disagree": 0}, "on_each_pair's_order": {"agree": 3, "disagree": 0, "too_close_to_tell": 3}, "mean_difference": -0.065, "mean_absolute_difference_as_percent_of_the_mean_size": 5.0, "mean_absolute_difference_in_changes_between_members_as_percent_of_their_mean_size": 13.1}, "RPBE against HSE06": {"on_each_member's_sign": {"agree": 4, "disagree": 0}, "on_each_pair's_order": {"agree": 3, "disagree": 0, "too_close_to_tell": 3}, "mean_difference": -0.233, "mean_absolute_difference_as_percent_of_the_mean_size": 18.0, "mean_absolute_difference_in_changes_between_members_as_percent_of_their_mean_size": 29.9}}}, {"quantity": "the reaction energy, in eV", "methods_and_checks": ["Plane-wave PAW DFT, with waves that fade out about a cutoff of 510 eV and end at 561, the one k-point (¼, ¼, ¼) and 0.01 eV of Gaussian smearing. A learned potential proposed each route, and r²SCAN and HSE06 each relaxed its ends and its elastic band, unless a member's note says otherwise. The other hybrids are single points on HSE06's path, and the other functionals on r²SCAN's. Each member has its own lowest route, so the partner atoms can differ, as well as what the series changes. A route has a start and an end. Each is this route's own local minimum, with the reactants or the products side by side, and their lowest form can lie well under it. A site alone was relaxed once from the clean stack's structure, with no search for lower forms. Against 10 measured activation energies of H₂'s reaction with dangling bonds and of the H's loss, with zero-point terms, HSE06 was 0.35 eV off on average (16% of their size). That missed our marks, but beat predicting no change between like cases. The others' mean misses were: HISS 0.36 eV (17%), r²SCAN 0.39 eV (18%). At the Si and Ge of a channel, its barriers counted from H₂ in the gas were on average 0.33 eV too low (21%), and its energies to free an H atom 0.48 eV too high (18%). Some of the measured barriers count from H₂ dissolved in the oxide, which could move that first error by 0.1 eV (6%) either way. Those are all in Si, SiGe, SiC or SiO₂, and no other material's, passivant's or step's energy was checked. On amorphous Al₂O₃ on bixbyite In₂O₃(001): The disorder of so small a cell leaves a built-in field of about 0.5 V/nm in the film, in HSE06, which shifts its levels with depth."], "members": [{"member": "at a depth of 0.0 Å (O172, which was bonded to two In and one Al)", "HSE06": -0.1, "HISS": -0.24, "r²SCAN": -0.13, "r²SCAN+rVV10": -0.11, "RPBE": 0.15}, {"member": "at a depth of 2.4 Å (O100, which was bonded to four In)", "note": "In r²SCAN another route's end, with the products placed otherwise, lies 0.05 eV under this one's, so the barrier from there is that much higher.", "HSE06": -0.92, "HISS": -1.15, "r²SCAN": -0.91, "r²SCAN+rVV10": -0.89, "RPBE": -0.71}], "agreement": {"margin": 0.05, "all methods": {"on_each_member's_sign": {"agree": 1, "disagree": 1}, "on_each_pair's_order": {"agree": 1, "disagree": 0}}, "HISS against HSE06": {"on_each_member's_sign": {"agree": 2, "disagree": 0}, "on_each_pair's_order": {"agree": 1, "disagree": 0}, "mean_difference": -0.185, "mean_absolute_difference_as_percent_of_the_mean_size": 36.3, "mean_absolute_difference_in_changes_between_members_as_percent_of_their_mean_size": 11.0}, "r²SCAN against HSE06": {"on_each_member's_sign": {"agree": 2, "disagree": 0}, "on_each_pair's_order": {"agree": 1, "disagree": 0}, "mean_difference": -0.01, "mean_absolute_difference_as_percent_of_the_mean_size": 3.9, "mean_absolute_difference_in_changes_between_members_as_percent_of_their_mean_size": 4.9}, "r²SCAN+rVV10 against HSE06": {"on_each_member's_sign": {"agree": 2, "disagree": 0}, "on_each_pair's_order": {"agree": 1, "disagree": 0}, "mean_difference": 0.01, "mean_absolute_difference_as_percent_of_the_mean_size": 3.9, "mean_absolute_difference_in_changes_between_members_as_percent_of_their_mean_size": 4.9}, "RPBE against HSE06": {"on_each_member's_sign": {"agree": 1, "disagree": 1}, "on_each_pair's_order": {"agree": 1, "disagree": 0}, "mean_difference": 0.23, "mean_absolute_difference_as_percent_of_the_mean_size": 45.1, "mean_absolute_difference_in_changes_between_members_as_percent_of_their_mean_size": 4.9}}}, {"quantity": "the top's height over the separated reactants, with the site neutral, any molecule in the gas and any carrier at the band edge of bixbyite In₂O₃, in eV", "methods_and_checks": ["Plane-wave PAW DFT, with waves that fade out about a cutoff of 510 eV and end at 561, the one k-point (¼, ¼, ¼) and 0.01 eV of Gaussian smearing. A learned potential proposed each route, and r²SCAN and HSE06 each relaxed its ends and its elastic band, unless a member's note says otherwise. The other hybrids are single points on HSE06's path, and the other functionals on r²SCAN's. Each member has its own lowest route, so the partner atoms can differ, as well as what the series changes. A route has a start and an end. Each is this route's own local minimum, with the reactants or the products side by side, and their lowest form can lie well under it. A site alone was relaxed once from the clean stack's structure, with no search for lower forms. Against 10 measured activation energies of H₂'s reaction with dangling bonds and of the H's loss, with zero-point terms, HSE06 was 0.35 eV off on average (16% of their size). That missed our marks, but beat predicting no change between like cases. The others' mean misses were: HISS 0.36 eV (17%), r²SCAN 0.39 eV (18%). At the Si and Ge of a channel, its barriers counted from H₂ in the gas were on average 0.33 eV too low (21%), and its energies to free an H atom 0.48 eV too high (18%). Some of the measured barriers count from H₂ dissolved in the oxide, which could move that first error by 0.1 eV (6%) either way. Those are all in Si, SiGe, SiC or SiO₂, and no other material's, passivant's or step's energy was checked. On amorphous Al₂O₃ on bixbyite In₂O₃(001): The disorder of so small a cell leaves a built-in field of about 0.5 V/nm in the film, in HSE06, which shifts its levels with depth."], "members": [{"member": "at a depth of 0.0 Å (O172, which was bonded to two In and one Al)", "HSE06": 1.19, "HISS": 1.16, "r²SCAN": 1.09, "r²SCAN+rVV10": 1.0, "RPBE": 1.56}, {"member": "at a depth of 2.4 Å (O100, which was bonded to four In)", "note": "In r²SCAN another route's end, with the products placed otherwise, lies 0.05 eV under this one's, so the barrier from there is that much higher.", "HSE06": 1.91, "HISS": 1.78, "r²SCAN": 1.85, "r²SCAN+rVV10": 1.75, "RPBE": 2.63}, {"member": "at a depth of 4.7 Å (O83, which was bonded to four In)", "note": "In HSE06 and r²SCAN the program warned that an end may lie above its minimum, which would make the barrier from it too low. In HSE06 the path dips at least 0.13 eV under its start on that side of the top, so the barrier from that dip is higher.", "HSE06": 1.85, "HISS": 1.74, "r²SCAN": 1.76, "r²SCAN+rVV10": 1.65, "RPBE": 2.31}, {"member": "at a depth of 7.3 Å (O53, which was bonded to four In)", "note": "In HSE06 and r²SCAN the program warned that an end may lie above its minimum, which would make the barrier from it too low. In HSE06 and r²SCAN an atom over 5 Å away moves by over 0.4 Å between the ends, so the energies may include a change in the stack itself. In HSE06 the path dips at least 0.09 eV under its start on that side of the top, so the barrier from that dip is higher.", "HSE06": 1.96, "HISS": 1.89, "r²SCAN": 1.79, "r²SCAN+rVV10": 1.68, "RPBE": 2.34}], "agreement": {"margin": 0.05, "all methods": {"on_each_member's_sign": {"agree": 4, "disagree": 0}, "on_each_pair's_order": {"agree": 3, "disagree": 1, "too_close_to_tell": 2}}, "HISS against HSE06": {"on_each_member's_sign": {"agree": 4, "disagree": 0}, "on_each_pair's_order": {"agree": 4, "disagree": 0, "too_close_to_tell": 2}, "mean_difference": -0.085, "mean_absolute_difference_as_percent_of_the_mean_size": 4.9, "mean_absolute_difference_in_changes_between_members_as_percent_of_their_mean_size": 14.3}, "r²SCAN against HSE06": {"on_each_member's_sign": {"agree": 4, "disagree": 0}, "on_each_pair's_order": {"agree": 4, "disagree": 0, "too_close_to_tell": 2}, "mean_difference": -0.105, "mean_absolute_difference_as_percent_of_the_mean_size": 6.1, "mean_absolute_difference_in_changes_between_members_as_percent_of_their_mean_size": 14.3}, "r²SCAN+rVV10 against HSE06": {"on_each_member's_sign": {"agree": 4, "disagree": 0}, "on_each_pair's_order": {"agree": 4, "disagree": 0, "too_close_to_tell": 2}, "mean_difference": -0.208, "mean_absolute_difference_as_percent_of_the_mean_size": 12.0, "mean_absolute_difference_in_changes_between_members_as_percent_of_their_mean_size": 15.6}, "RPBE against HSE06": {"on_each_member's_sign": {"agree": 4, "disagree": 0}, "on_each_pair's_order": {"agree": 4, "disagree": 0, "too_close_to_tell": 2}, "mean_difference": 0.482, "mean_absolute_difference_as_percent_of_the_mean_size": 27.9, "mean_absolute_difference_in_changes_between_members_as_percent_of_their_mean_size": 47.7}}}]}